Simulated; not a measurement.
{"step": "Ni(PF3)* → Ni* + PF3*", "face": "NiSi(010)", "about": "Part of a network of reactions for the thermal atomic layer deposition of NiSi on itself. The slab was cut from the crystal at rev-vdW-DF2's lattice (a = 5.156, b = 3.364, c = 5.600 Å), and is 6.7 Å thick, with its lowest 40% of atoms held and Ni and Si outermost. In rev-vdW-DF2 its surface energy is 16% above that of the lowest face that was tried, (111), at chemical potentials midway between those of the film's equilibria with its two neighbouring solids. In rev-vdW-DF2's tests of this slab with Cl, CO and an adatom, a finer k-mesh than the energies' moved an energy of adsorption by up to 0.01 eV (0.9%), a wider cell (where the site was the same) by 0.05 eV (3.9%), and more held layers by 0.03 eV (2.3%), where the percentages are of those energies' mean size. Large adsorbates in the wide cell also shift the top atoms sideways, by up to 0.5 Å, which those tests don't cover. ", "method": "Plane-wave PAW DFT in our DFT code. rev-vdW-DF2 made the structures and vibrations, from starts that learned potentials proposed, and r²SCAN+rVV10, optB88-vdW and RPBE are single points on those structures. optB88-vdW is close kin to rev-vdW-DF2, so their agreement shows little, and RPBE has no dispersion, so it binds large fragments too weakly. A star marks what is adsorbed. Each fragment is alone in its cell on a clean face, where a film that grows is crowded and rough. Energies are electronic, with no zero-point energy unless they say so. The slab is Ni40Si40, with its lowest 32 atoms held, in a cell of 1.16 nm² by 22.5 Å, with a dipole correction. Its k-mesh is 2×2 shifted for structures and 3×3 shifted for energies, which are extrapolated from a Gaussian smearing of 0.2 eV. Each energy had a search for lower electronic states. rev-vdW-DF2's also tested for a magnet, and the other methods have spin only where it found one. Wavenumbers are with the slab held still, so by the reduced mass the stretch of a bond to one of its atoms is too low, by up to about half where that atom is much the lighter. Reactants and products are each at their lowest found, and apart, from runs that aren't among those timed here. Atoms count as bonded within 1.22 times the sum of their covalent radii plus 0.1 Å, and hollows of different stacking aren't told apart.", "search": "The learned potential PET-MAD began 18 scans and 40 guesses with the bonds half made, and refined the lowest, which it also tried at 24 other places. Another learned potential climbed from 32 copies of the lowest tops. DFT tried 4 of the lowest paths, and a lower one may exist. Moves between sites and conformers are taken to be faster than the step. One calculator jumped between all these structures, which is the likely cause of any warning on its trajectory's energy.", "known_errors": ["Against 15 barriers of small molecules on Ru, Rh, Ir and NiAl, derived from measurements (three are those of functionals that match molecular beams, one of them RPBE), the mean absolute error was 0.41 eV (46% of the mean size) in rev-vdW-DF2, 0.50 (55%) in r²SCAN+rVV10, 0.35 (39%) in optB88-vdW and 0.16 (18%) in RPBE. On average rev-vdW-DF2 put the 7 from the gas 0.56 eV (77%) too low, the 5 splittings on the surface 0.29 eV (31%) too low and the 3 recombinations 0.28 eV (22%) too high. In rev-vdW-DF2, 29 differences between them of over 0.2 eV (0.87 on average) were 58% off, and 86% had the right sign. So rev-vdW-DF2 missed our pass mark (0.2 eV and 25%, with differences under 50% off and 85% right in sign). RPBE met it. Trends between faces are barely tested. No measured case had a halogen, a precursor or a large ligand, or was on Mo or a silicide.", "In all 26 whole reactions that were checked against tabulated enthalpies (of metal halides, carbonyls and RuO₄), all four methods put the way from the gaseous precursor to the film too far uphill, by a mean 1.6 to 1.9 eV a molecule (47% to 57% of the mean size). Their spread doesn't show this error, and how it's shared among the steps is unknown.", "A random 162 steps were searched again on PET-MAD alone, about three times as hard and from another seed. In rev-vdW-DF2 its top was over 0.1 eV lower (about 14% of a typical barrier) in 24, and that much higher in 11. Only 10 of the lower ones were converged saddles that lead to the products, and those were at most 0.5 eV lower.", "As a test of the program alone, VASP made r²SCAN+rVV10 single points on the same structures for 1099 steps of smaller fragments without spin. Its barriers differed from our DFT code's by a mean 0.004 eV (0.6% of their mean size), and by at most 0.03."], "outcome": "On the lowest proposed path DFT found no saddle, and its start relaxed straight to the products. The top is no stationary point: DFT relaxed it with its reacting coordinates held where PET-MAD's path was highest, and with springs on any other bond within the adsorbate that was about to part.", "top_above_the_reactants_eV": {"r²SCAN+rVV10": 0.54, "optB88-vdW": 0.47, "RPBE": 0.38}, "reaction_energy_eV": {"rev-vdW-DF2": 0.45, "r²SCAN+rVV10": 0.52, "optB88-vdW": 0.45, "RPBE": 0.51, "range": "0.07 eV, 15% of their mean size (0.07 eV without RPBE)", "signs": "agree"}, "rates": {"about": "By transition-state theory, at kT/h over the highest in free energy of the top and the two sides, with no tunnelling, diffusion or count of equivalent paths. Where two fragments meet, a constant is per site, and is to be multiplied by both coverages. The adsorbate's atoms vibrate harmonically on a rigid slab, with imaginary modes and those under 50 cm⁻¹ raised to that, which understates the entropy of what is loosely bound.", "°C": [200, 300, 400], "forward": {"rev-vdW-DF2_zero_point_change_to_the_top_eV": -0.01, "rev-vdW-DF2_prefactor_over_the_top_at_300_°C_per_s": "1.7e+12", "log10_rate_constant_per_s": {"rev-vdW-DF2": [7.4, 8.3, 8.9], "r²SCAN+rVV10": [6.7, 7.7, 8.3], "optB88-vdW": [7.4, 8.2, 8.8], "RPBE": [7.7, 8.7, 9.4], "range": [1.0, 1.0, 1.1], "range_without_RPBE": [0.7, 0.6, 0.6]}}, "backward": {"rev-vdW-DF2_zero_point_change_to_the_top_eV": -0.01, "rev-vdW-DF2_prefactor_over_the_top_at_300_°C_per_s": "1.7e+12", "log10_rate_constant_per_s": {"rev-vdW-DF2": [12.2, 12.2, 12.2], "r²SCAN+rVV10": [12.2, 12.2, 12.2], "optB88-vdW": [12.0, 12.1, 12.1], "RPBE": [13.0, 13.1, 13.1], "range": [1.0, 1.0, 1.0], "range_without_RPBE": [0.2, 0.1, 0.1]}}}, "in_rev-vdW-DF2": {"apart": {"Ni(PF3)*": "Ni to 4 Ni and 3 Si", "Ni*": "Ni to 4 Ni and 3 Si", "PF3*": "P to 1 Ni"}, "along_the_path": {"top": {"eV_against_the_top_on_the_structures_mesh": 0.0, "parting_Ni1–P3_Å": 3.25, "bonded": "Ni to 4 Ni and 4 Si; P to 1 Ni"}, "after": {"eV_against_the_top_on_the_structures_mesh": -0.01, "parting_Ni1–P3_Å": 3.37, "bonded": "Ni to 4 Ni and 4 Si; P to 1 Ni"}}, "at_the_top": {"bonds_to_the_slab_Å": {"Ni1–Si(s)": [2.21, 2.27, 2.27, 2.62], "Ni1–Ni(s)": [2.43, 2.55, 2.67, 2.71], "P3–Ni(s)": [2.09]}, "own_bonds_Å": {"F2–P3": 1.58, "P3–F4": 1.58, "P3–F5": 1.58}, "bader_charge_e": -0.36, "bader_charges_e": {"Ni1": -0.32, "F2": -0.8, "P3": 2.35, "F4": -0.8, "F5": -0.8}, "work_function_eV": {"clean": 5.01, "with_it": 5.15}, "d_band_centre_of_the_bonded_atoms_when_clean_eV": -2.02, "largest_move_of_a_slab_atom_Å": 0.78, "wavenumbers_cm-1": "23 25 37 162 168 176 178 188 231 338 343 478 807 811 823", "structure_Å": "Ni1 0.00 0.00 0.39; F2 0.75 -1.43 3.31; P3 2.11 -1.26 2.52; F4 2.91 -2.42 3.23; F5 2.70 -0.05 3.34; Si(s) 1.07 0.23 -1.60; Ni(s) -0.70 -1.26 -1.72; Ni(s) -1.25 1.27 -1.61; Si(s) 0.17 2.23 0.04; Si(s) 0.29 -2.56 -0.08; Si(s) -2.16 -0.34 0.04; Ni(s) 2.13 -1.18 0.43; Ni(s) 2.33 1.31 -0.10"}}, "notes": ["Another path has a saddle in rev-vdW-DF2, at +0.77 eV from this top.", "In RPBE the top lies below the reactants or the products, so the barrier is only the rise to the higher of those."], "notes_on_the_results": {"doubts": ["The top moves an atom of the slab by 0.78 Å, so it doesn't simply lie on the face as that was cut."]}, "run_times": ["a search for a fragment's poses with the learned potential PET-MAD (85 atoms): 1,055 s on 16 vCPUs (Intel Xeon).", "a search for a step's saddles with the learned potential PET-MAD (85 atoms): 1,310 s on 16 vCPUs (AMD EPYC).", "rev-vdW-DF2 search for a saddle and its ends in our DFT code, with the learned potential PET-MAD choosing the steps, 2 runs (85 atoms): 569 to 1,541 s each on 16 vCPUs (AMD EPYC).", "rev-vdW-DF2 relaxation of a slab in our DFT code (80 atoms): 40 s on 16 vCPUs (Intel Xeon).", "rev-vdW-DF2 single point on a slab in our DFT code, with a search for lower electronic states, 3 runs (80 to 85 atoms): 25 to 364 s each on 16 vCPUs (AMD EPYC, Intel Xeon).", "r²SCAN+rVV10 single point on a slab in our DFT code, with a search for lower electronic states, 2 runs (80 to 85 atoms): 212 to 243 s each on 16 vCPUs (Intel Xeon).", "optB88-vdW single point on a slab in our DFT code, with a search for lower electronic states, 2 runs (80 to 85 atoms): 48 to 228 s each on 16 vCPUs (Intel Xeon).", "RPBE single point on a slab in our DFT code, with a search for lower electronic states, 2 runs (80 to 85 atoms): 28 to 40 s each on 16 vCPUs (AMD EPYC).", "searches for saddles and their ends with a learned potential, and not DFT (85 atoms): 33 s on one shared H100.", "rev-vdW-DF2 force constants of an adsorbate by finite differences in our DFT code (85 atoms): 1,191 s on 16 vCPUs (Intel Xeon)."]}